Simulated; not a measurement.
{"step": "PO* → O* + P*", "face": "RuAl(100)", "about": "Part of a survey of atoms and small clusters of C, B, Si and P, some with N or O, which a precursor or co-reactant might leave in the thermal atomic layer deposition of RuAl on itself. The slab was cut from the crystal at rev-vdW-DF2's lattice (a = 2.993 Å), and is 8.8 Å thick, with its lowest 57% of atoms held and Al outermost. In rev-vdW-DF2 it had the lowest surface energy of 8 endings of 5 low-index faces that aren't polar, each in its smallest cell, at chemical potentials midway between those of the film's equilibria with its two neighbouring solids. In rev-vdW-DF2's tests of this slab with Cl, CO and an adatom, a finer k-mesh than the energies' moved an energy of adsorption by up to 0.02 eV (0.9%), a wider cell (where the site was the same) by 0.02 eV (0.9%), and more held layers by 0.02 eV (1.2%), where the percentages are of those energies' mean size.", "method": "Plane-wave PAW DFT in our DFT code. rev-vdW-DF2 made the structures and vibrations, from starts that learned potentials proposed, and r²SCAN+rVV10, optB88-vdW and RPBE are single points on those structures. optB88-vdW is close kin to rev-vdW-DF2, so their agreement shows little, and RPBE has no dispersion, so it binds large fragments too weakly. A star marks what is adsorbed. Each fragment is alone in its cell on a clean face, where a film that grows is crowded and rough. Energies are electronic, with no zero-point energy unless they say so. The slab is Al48Ru36, with its lowest 48 atoms held, in a cell of 1.07 nm² by 22.5 Å, with a dipole correction. Its k-mesh is 2×2 shifted for structures and 3×3 for energies, which are extrapolated from a Gaussian smearing of 0.2 eV. Each energy had a search for lower electronic states. rev-vdW-DF2's also tested for a magnet, and the other methods have spin only where it found one. Wavenumbers are with the slab held still, so by the reduced mass the stretch of a bond to one of its atoms is too low, by up to about half where that atom is much the lighter. Reactants and products are each at their lowest found, and apart, from runs that aren't among those timed here. Atoms count as bonded within 1.22 times the sum of their covalent radii plus 0.1 Å, and hollows of different stacking aren't told apart.", "search": "The learned potential PET-MAD began 18 scans and 40 guesses with the bonds half made, and refined the lowest, which it also tried at 24 other places. Another learned potential climbed from 32 copies of the lowest tops. DFT tried 2 of the lowest paths, and a lower one may exist. Moves between sites and conformers are taken to be faster than the step. One calculator jumped between all these structures, which is the likely cause of any warning on its trajectory's energy.", "known_errors": ["Against 15 barriers of small molecules on Ru, Rh, Ir and NiAl, derived from measurements (three are those of functionals that match molecular beams, one of them RPBE), the mean absolute error was 0.41 eV (46% of the mean size) in rev-vdW-DF2, 0.50 (55%) in r²SCAN+rVV10, 0.35 (39%) in optB88-vdW and 0.16 (18%) in RPBE. On average rev-vdW-DF2 put the 7 from the gas 0.56 eV (77%) too low, the 5 splittings on the surface 0.29 eV (31%) too low and the 3 recombinations 0.28 eV (22%) too high. In rev-vdW-DF2, 29 differences between them of over 0.2 eV (0.87 on average) were 58% off, and 86% had the right sign. So rev-vdW-DF2 missed our pass mark (0.2 eV and 25%, with differences under 50% off and 85% right in sign). RPBE met it. Trends between faces are barely tested. No measured case had a halogen, a precursor or a large ligand, or was on Mo or a silicide.", "No measured case had B, Si, P, a bare cluster or a C–C scission, and the error in an energy of formation grows with each atom.", "A random 162 steps were searched again on PET-MAD alone, about three times as hard and from another seed. In rev-vdW-DF2 its top was over 0.1 eV lower (about 14% of a typical barrier) in 24, and that much higher in 11. Only 10 of the lower ones were converged saddles that lead to the products, and those were at most 0.5 eV lower.", "As a test of the program alone, VASP made r²SCAN+rVV10 single points on the same structures for 1099 steps of smaller fragments without spin. Its barriers differed from our DFT code's by a mean 0.004 eV (0.6% of their mean size), and by at most 0.03."], "outcome": "The top is a saddle that was converged on DFT's forces, with a negative curvature along its mode. DFT relaxations from its two sides gave the structures before and after it. Those could stop at 0.05 eV/Å, so either may be a shelf and no true minimum.", "top_above_the_reactants_eV": {"rev-vdW-DF2": 0.42, "r²SCAN+rVV10": 0.51, "optB88-vdW": 0.35, "RPBE": 0.45, "range": "0.16 eV, 37% of their mean size (0.16 eV without RPBE)"}, "reaction_energy_eV": {"rev-vdW-DF2": -0.82, "r²SCAN+rVV10": -0.79, "optB88-vdW": -0.88, "RPBE": -0.94, "range": "0.15 eV, 17% of their mean size (0.09 eV without RPBE)", "signs": "agree"}, "rates": {"about": "By transition-state theory, at kT/h over the highest in free energy of the top and the two sides, with no tunnelling, diffusion or count of equivalent paths. Where two fragments meet, a constant is per site, and is to be multiplied by both coverages. The adsorbate's atoms vibrate harmonically on a rigid slab, with imaginary modes and those under 50 cm⁻¹ raised to that, which understates the entropy of what is loosely bound.", "°C": [200, 300, 400], "forward": {"rev-vdW-DF2_zero_point_change_to_the_top_eV": -0.02, "rev-vdW-DF2_prefactor_over_the_top_at_300_°C_per_s": "8.1e+12", "log10_rate_constant_per_s": {"rev-vdW-DF2": [8.6, 9.4, 9.9], "r²SCAN+rVV10": [7.6, 8.5, 9.2], "optB88-vdW": [9.3, 10.0, 10.4], "RPBE": [8.3, 9.1, 9.7], "range": [1.7, 1.5, 1.2], "range_without_RPBE": [1.7, 1.5, 1.2]}}, "backward": {"rev-vdW-DF2_zero_point_change_to_the_top_eV": -0.01, "rev-vdW-DF2_prefactor_over_the_top_at_300_°C_per_s": "3.1e+12", "log10_rate_constant_per_s": {"rev-vdW-DF2": [-0.6, 1.7, 3.3], "r²SCAN+rVV10": [-1.4, 1.1, 2.8], "optB88-vdW": [-0.6, 1.7, 3.3], "RPBE": [-2.2, 0.4, 2.2], "range": [1.6, 1.3, 1.1], "range_without_RPBE": [0.8, 0.6, 0.5]}}}, "in_rev-vdW-DF2": {"apart": {"PO*": "O to 2 Al; P to 4 Al and 1 Ru", "O*": "O to 2 Al", "P*": "P to 4 Al and 1 Ru"}, "along_the_path": {"before": {"eV_against_the_top_on_the_structures_mesh": -0.43, "parting_O1–P2_Å": 1.76, "bonded": "O to 2 Al; P to 4 Al and 1 Ru"}, "top": {"eV_against_the_top_on_the_structures_mesh": 0.0, "parting_O1–P2_Å": 2.58, "bonded": "O to 2 Al; P to 2 Al and 1 Ru"}, "after": {"eV_against_the_top_on_the_structures_mesh": -1.15, "parting_O1–P2_Å": 3.96, "bonded": "O to 2 Al; P to 4 Al and 1 Ru"}}, "at_the_top": {"bonds_to_the_slab_Å": {"O1–Al(s)": [1.82, 1.82], "P2–Al(s)": [2.28, 2.28], "P2–Ru(s)": [2.87]}, "bader_charge_e": -2.74, "bader_charges_e": {"O1": -1.52, "P2": -1.22}, "work_function_eV": {"clean": 3.36, "with_it": 4.09}, "d_band_centre_of_the_bonded_atoms_when_clean_eV": -1.24, "largest_move_of_a_slab_atom_Å": 0.21, "wavenumbers_cm-1": "149i 90 265 309 462 481", "structure_Å": "O1 0.00 0.00 1.34; P2 1.43 2.14 1.48; Al(s) -1.00 0.95 0.16; Al(s) 1.26 -0.56 0.16; Ru(s) 1.00 1.50 -1.29; Al(s) 3.19 1.80 0.07; Al(s) 0.43 3.64 0.07"}}, "run_times": ["a search for a fragment's poses with the learned potential PET-MAD (86 atoms): 110 s on 16 vCPUs (AMD EPYC).", "a search for a step's saddles with the learned potential PET-MAD (86 atoms): 371 s on 16 vCPUs (Intel Xeon).", "rev-vdW-DF2 search for a saddle and its ends in our DFT code, with the learned potential PET-MAD choosing the steps, 2 runs (86 atoms): 549 to 882 s each on 16 vCPUs (Intel Xeon).", "rev-vdW-DF2 relaxation of a slab in our DFT code (84 atoms): 28 s on 16 vCPUs (AMD EPYC).", "rev-vdW-DF2 single point on a slab in our DFT code, with a search for lower electronic states, 3 runs (84 to 86 atoms): 15 to 278 s each on 16 vCPUs (AMD EPYC, Intel Xeon).", "r²SCAN+rVV10 single point on a slab in our DFT code, with a search for lower electronic states, 2 runs (84 to 86 atoms): 132 to 332 s each on 16 vCPUs (AMD EPYC, Intel Xeon).", "optB88-vdW single point on a slab in our DFT code, with a search for lower electronic states, 2 runs (84 to 86 atoms): 25 to 44 s each on 16 vCPUs (AMD EPYC).", "RPBE single point on a slab in our DFT code, with a search for lower electronic states, 2 runs (84 to 86 atoms): 26 s each on 16 vCPUs (AMD EPYC).", "searches for saddles and their ends with a learned potential, and not DFT (86 atoms): 13 s on one shared H100.", "rev-vdW-DF2 force constants of an adsorbate by finite differences in our DFT code (86 atoms): 108 s on 16 vCPUs (AMD EPYC)."]}